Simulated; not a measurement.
{"formula": "SiOF2", "space_group": "Pbcm", "property": "relaxed structure and formation energy", "method": {"name": "r²SCAN+rVV10", "program": "dft", "known_error": "On crystals of molecules or chains in our tests, it missed measured formation enthalpies by 0.07 eV per atom and volumes by 3% on average; but in 131 F-rich crystals, r²SCAN+rVV10, mostly without a U, made every volume smaller than the measured one, by 6% on average. Its competing phases and elements may have used any of our builds. Put on one zero, their energies agreed within 0.13 meV per atom in nine of ten, but about one magnetic run in fifty ended in another state."}, "notes": ["The hull is built from a list of measured and predicted phases of these elements, in the same method. Most of those were relaxed by a learned potential and then loosely by DFT, which in a few left the potential's cell as it was.", "A label such as F1 counts that element's sites, in the structure's order.", "The formation energy is relative to diamond Si, O₂ molecules and F₂ molecules.", "The gap of a halide in r²SCAN+rVV10 is typically 25 to 35% too narrow, by our tests."], "caution": "Some of these results are doubtful; see the notes after them.", "values": {"formation_energy_eV_per_atom": -3.281, "energy_above_hull_meV_per_atom": 11, "cohesive_energy_eV_per_atom": 5.64, "band_gap_eV": 7.26, "gap_is_direct": true, "least_direct_gap_eV": 7.26, "density_g_per_cm3": 2.63, "volume_Å3_per_atom": 12.97, "magnetic_order": "none", "dimensions_of_bonding": 1, "is_polar": false, "nearest_neighbours_Å": {"Si–F": 1.57, "Si–O": 1.6}, "neighbours": {"Si": "2 F at 1.57 and 1.58 Å and 2 O at 1.60 Å [SiF₂O₂ tetrahedron]", "O": "2 Si at 1.60 Å (151° apart)", "F1": "1 Si at 1.58 Å", "F2": "1 Si at 1.57 Å"}, "shortest_distances_of_other_pairs_Å": {"Si–Si": 3.09}, "lowest_mixture_of_other_formulas": [{"formula": "SiF4", "space_group": "I-43m", "share_of_atoms": 0.625, "formation_energy_eV_per_atom": -3.401, "structure_is_from": "the Materials Project"}, {"formula": "SiO2", "space_group": "P3_221", "share_of_atoms": 0.375, "formation_energy_eV_per_atom": -3.055, "structure_is_from": "the Materials Project"}], "energy_above_that_mixture_meV_per_atom": -10}, "structure": {"cell": {"a": 7.021, "b": 5.553, "c": 5.321}, "sites": [["Si", "4d", 0.2318, 0.1085, 0.25], ["O", "4c", 0.2895, 0.25, 0], ["F", "4d", 0.0097, 0.0616, 0.25], ["F", "4d", 0.3325, 0.8566, 0.25]], "relaxed_in": "r²SCAN+rVV10", "before_relaxation": {"source": "a calculated one from the Open Quantum Materials Database", "space_group": "Pbcm", "cell": {"a": 6.937, "b": 4.985, "c": 5.275}, "sites": [["Si", "4d", 0.2418, 0.0931, 0.25], ["O", "4c", 0.3068, 0.25, 0], ["F", "4d", 0.0144, 0.0498, 0.25], ["F", "4d", 0.3346, 0.8031, 0.25]]}}, "notes_on_the_results": {"notes": ["DFT reaches this structure both by itself and after a learned potential has taken the relaxation's first steps. No distortion of lower symmetry was looked for, except any that an order of spins or orbitals brings, so the crystal may be unstable against one.", "In a separate calculation of its elastic constants at 0 K, a strain lowered the structure's energy, so it came out mechanically unstable. These values are for it undistorted.", "Through its 2 O and 2 F, Si shares corners with 2 Si (Si–O–Si 151°).", "The strongest bonds, judged by their lengths, form chains, and the shortest contact between those is F–F at 2.75 Å.", "The crystal lies 11 meV per atom above another structure of this formula, one from our own calculations in space group P2_12_12_1. That structure has a formation energy of −3.292 eV per atom and 12.6 Å³ per atom, and is listed with 16 atoms in its primitive cell. On its own mesh of k-points, that structure's gap is 7.3 eV in r²SCAN+rVV10.", "No moments survive from a start with parallel spins.", "The band gap is direct, at Γ."]}, "run_times": {"relaxation_and_ground_state": ["The learned potential PET-MAD, first guess at the structure, which DFT may not use (16 atoms): 10 s on 4 vCPUs (AMD EPYC).", "r²SCAN+rVV10 single point, 2 runs (16 atoms, spin-polarised): 14 s (72 k-points) and 15 s (48 k-points) on 4 vCPUs (Intel Xeon).", "r²SCAN+rVV10 relaxation, 2 runs (16 atoms): 9 s (200 k-points, 2 steps) and 13 s (48 k-points, 12 steps) on 16 vCPUs (AMD EPYC).", "r²SCAN+rVV10 relaxation, 2 runs (16 atoms, 36 k-points): 7 s (3 steps) and 14 s (8 steps) on 4 vCPUs (Intel Xeon).", "r²SCAN+rVV10 single point with band energies (16 atoms, 48 k-points, bands at 80 k-points): 8 s on 16 vCPUs (AMD EPYC).", "r²SCAN+rVV10 single point with band energies (16 atoms, 48 k-points, bands at 4 k-points): 8 s on 4 vCPUs (Intel Xeon).", "Together these used 13 vCPU-minutes."]}}